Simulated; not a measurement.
{"formula": "C26H20O4", "space_group": "P-1", "property": "electric field gradients and quadrupole couplings", "method": {"name": "r²SCAN+rVV10", "program": "dft", "known_error": "In our tests on 74 crystals, 83 quadrupole couplings of various elements lay typically 10% from the measured ones, and within 25% four times in five, though small ones can be far off."}, "notes": ["The gradients are for atoms at rest. Vzz is the tensor's principal value of largest size. A coupling is the size of eQVzz/h, for the isotope's tabulated quadrupole moment Q (Stone, IAEA, INDC(NDS)-0833, 2021). A site's number counts its element's sites in the structure's order.", "Our tests had no ²H. Where water or a CH₃, NH₃ or NH₄ group turns, a measured coupling is an average, and can be far smaller.", "The remaining notes are on the crystal's structure and ground state.", "In a crystal of molecules, the gap in r²SCAN+rVV10 was typically 35 to 45% narrower than by G₀W₀ in our tests."], "values": {"sites": {"C1": {"Vzz_1e21_V_per_m2": 2.66, "asymmetry": 0.1}, "C2": {"Vzz_1e21_V_per_m2": 1.91, "asymmetry": 0.33}, "C3": {"Vzz_1e21_V_per_m2": 3.38, "asymmetry": 0.39}, "C4": {"Vzz_1e21_V_per_m2": 2.99, "asymmetry": 0.16}, "C5": {"Vzz_1e21_V_per_m2": -3.9, "asymmetry": 0.56}, "C6": {"Vzz_1e21_V_per_m2": 3.22, "asymmetry": 0.08}, "C7": {"Vzz_1e21_V_per_m2": -3.96, "asymmetry": 0.52}, "C8": {"Vzz_1e21_V_per_m2": 2.21, "asymmetry": 0.31}, "C9": {"Vzz_1e21_V_per_m2": 2.12, "asymmetry": 0.37}, "C10": {"Vzz_1e21_V_per_m2": 2.6, "asymmetry": 0.1}, "C11": {"Vzz_1e21_V_per_m2": 3.12, "asymmetry": 0.14}, "C12": {"Vzz_1e21_V_per_m2": 1.98, "asymmetry": 0.31}, "C13": {"Vzz_1e21_V_per_m2": 3.07, "asymmetry": 0.13}, "H1": {"Vzz_1e21_V_per_m2": 2.94, "asymmetry": 0.06, "isotope": "2H", "quadrupole_coupling_size_MHz": 0.203, "highest_NQR_line_MHz": 0.155}, "H2": {"Vzz_1e21_V_per_m2": 2.87, "asymmetry": 0.07, "isotope": "2H", "quadrupole_coupling_size_MHz": 0.198, "highest_NQR_line_MHz": 0.152}, "H3": {"Vzz_1e21_V_per_m2": 2.9, "asymmetry": 0.09, "isotope": "2H", "quadrupole_coupling_size_MHz": 0.2, "highest_NQR_line_MHz": 0.155}, "H4": {"Vzz_1e21_V_per_m2": 2.85, "asymmetry": 0.06, "isotope": "2H", "quadrupole_coupling_size_MHz": 0.197, "highest_NQR_line_MHz": 0.151}, "H5": {"Vzz_1e21_V_per_m2": 2.87, "asymmetry": 0.07, "isotope": "2H", "quadrupole_coupling_size_MHz": 0.199, "highest_NQR_line_MHz": 0.153}, "H6": {"Vzz_1e21_V_per_m2": 2.89, "asymmetry": 0.06, "isotope": "2H", "quadrupole_coupling_size_MHz": 0.2, "highest_NQR_line_MHz": 0.153}, "H7": {"Vzz_1e21_V_per_m2": 2.86, "asymmetry": 0.06, "isotope": "2H", "quadrupole_coupling_size_MHz": 0.197, "highest_NQR_line_MHz": 0.151}, "H8": {"Vzz_1e21_V_per_m2": 2.87, "asymmetry": 0.07, "isotope": "2H", "quadrupole_coupling_size_MHz": 0.198, "highest_NQR_line_MHz": 0.152}, "H9": {"Vzz_1e21_V_per_m2": 2.91, "asymmetry": 0.07, "isotope": "2H", "quadrupole_coupling_size_MHz": 0.201, "highest_NQR_line_MHz": 0.154}, "H10": {"Vzz_1e21_V_per_m2": 2.93, "asymmetry": 0.06, "isotope": "2H", "quadrupole_coupling_size_MHz": 0.202, "highest_NQR_line_MHz": 0.155}, "O1": {"Vzz_1e21_V_per_m2": 17.9, "asymmetry": 0.76, "Vzz_axis": "at 31° to its shortest bond (to C)", "isotope": "17O", "quadrupole_coupling_size_MHz": 11.1, "highest_NQR_line_MHz": 3.05}, "O2": {"Vzz_1e21_V_per_m2": 17.8, "asymmetry": 0.75, "Vzz_axis": "at 31° to its shortest bond (to C)", "isotope": "17O", "quadrupole_coupling_size_MHz": 11.0, "highest_NQR_line_MHz": 3.04}}}, "structure": {"cell": {"a": 6.024, "b": 8.175, "c": 9.657, "alpha": 85.99, "beta": 88.34, "gamma": 80.67}, "sites": [["C", "2i", 0.0473, 0.2275, 0.029], ["C", "2i", 0.0643, 0.695, 0.2078], ["C", "2i", 0.0625, 0.4334, 0.5311], ["C", "2i", 0.1044, 0.7692, 0.0772], ["C", "2i", 0.1304, 0.3744, 0.7703], ["C", "2i", 0.2386, 0.3014, 1.0058], ["C", "2i", 0.2616, 0.21, 0.414], ["C", "2i", 0.2629, 0.0494, 0.3753], ["C", "2i", 0.2811, 0.3756, 0.8762], ["C", "2i", 0.3707, 0.9459, 0.7319], ["C", "2i", 0.3749, 0.7857, 0.6915], ["C", "2i", 0.441, 0.2939, 0.3817], ["C", "2i", 0.4479, 0.9724, 0.3025], ["H", "2i", 0.0189, 0.1666, 0.1295], ["H", "2i", 0.121, -0.0134, 0.4029], ["H", "2i", 0.1802, 0.6935, 0.2919], ["H", "2i", 0.2537, 0.8267, 0.0592], ["H", "2i", 0.2276, 1.0081, 0.7889], ["H", "2i", 0.2347, 0.7204, 0.7155], ["H", "2i", 0.3559, 0.3001, 0.0891], ["H", "2i", 0.4296, 0.4334, 0.8556], ["H", "2i", 0.4394, 0.4189, 0.4128], ["H", "2i", 0.4523, 0.8466, 0.2728], ["O", "2i", 0.0696, 0.2793, 0.4856], ["O", "2i", 0.1882, 0.4476, 0.643]], "relaxed_in": "r²SCAN+rVV10", "starting_structure": "a measured one from the Crystallography Open Database"}, "ground_state": {"method": "r²SCAN+rVV10", "program": "dft", "energy_above_hull_meV_per_atom": 245, "magnetic_order": "none"}, "notes_on_the_results": {"notes": ["By Löwdin's projections, O1's p orbital along the axis of Vzz holds 1.25 electrons, and the two across it 1.73 each on average; O2's p orbital along the axis of Vzz holds 1.25 electrons, and the two across it 1.73 each on average. These counts move charge from anions to cations, so they compare only between sites with like neighbours, and to about 0.03 electron. In our tests such counts followed large changes of a gradient, but not always those of about 10%."]}, "run_times": {"this_property": ["r²SCAN+rVV10 single point with electric field gradients (50 atoms, 84 k-points): 18 s on 16 vCPUs (AMD EPYC).", "r²SCAN+rVV10 single point (50 atoms, 84 k-points): 25 s on 16 vCPUs (AMD EPYC).", "Together these used 11 vCPU-minutes."]}}